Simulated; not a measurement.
{"formula": "CsK2CrO4", "space_group": "I-42m", "property": "magnetic ordering temperature, exchange couplings and magnons", "method": {"name": "r²SCAN+U (U = 1 eV on Cr) fit to collinear orders' energies, with a classical Monte Carlo", "program": "The DFT code and UppASD 6.0.2", "known_error": "On oxides and fluorides with a U it was mostly too low, and came within a quarter of the measured ordering temperature for 7 of 9 in our first test but only 1 of 11 in a second, where it gave 0.1 to 2 times the measured one, and it was far too high for a ferromagnetic iodide."}, "notes": ["These values belong to the calculated collinear order, which may well not be the real one, and another order would have others.", "The couplings are from the energies of collinear orders, with the relaxed crystal held. 14 runs were made, in cells of up to 32 atoms. The k-meshes have 32 to 72 points.", "The model leaves out anisotropy, which can hold a collinear order against a small gain.", "The Curie–Weiss temperature is much rougher than an ordering temperature, and can have the wrong sign where couplings compete.", "A coupling's neighbours are the number of such pairs that an atom of its first site has, on average.", "With the same couplings, quantum spins S would have mean-field and Curie–Weiss temperatures (S + 1)/S times as large as these classical ones.", "With a U the couplings and magnons may still be too strong. Classical spins order too low, which can hide that in the temperature.", "The remaining notes are on the crystal's structure and ground state.", "r²SCAN+U can choose the wrong magnetic order, or give one to a crystal that really has none."], "caution": "Some of these results are doubtful; see the notes after them.", "values": {"curie_temperature_K": null, "mean_field_temperature_K": null, "curie_weiss_temperature_K": -0.48, "model_keeps_the_order": false, "magnon_bandwidth_meV": null, "mean_spins_with_what_they_induce_μB": {"Cr": 1.0}, "chief_couplings": [{"pair": "Cr–Cr", "distance_Å": 5.94, "neighbours": 8, "J_meV": -0.01}, {"pair": "Cr–Cr", "distance_Å": 6.4, "neighbours": 4, "J_meV": 0.02}, {"pair": "Cr–Cr", "distance_Å": 7.71, "neighbours": 2, "J_meV": 0.01}, {"pair": "Cr–Cr", "distance_Å": 9.05, "neighbours": 4, "J_meV": -0.04}]}, "structure": {"cell": {"a": 6.396, "c": 7.712}, "sites": [["Cs", "2a", 0, 0, 0], ["K", "4d", 0, 0.5, 0.25], ["Cr", "2b", 0, 0, 0.5], ["O", "8i", 0.1585, 0.1585, 0.38]], "relaxed_in": "r²SCAN+U (U = 1 eV on Cr)", "starting_structure": "a calculated one, made by putting other elements into a structure from the Materials Project or the Crystallography Open Database and relaxing it with the learned potential PET-OMat"}, "ground_state": {"method": "r²SCAN+U", "program": "dft", "energy_above_hull_meV_per_atom": 29, "magnetic_order": "ferromagnetic", "kind_of_order_is_decided_in_this_method": false}, "notes_on_the_results": {"notes": ["They are fitted to E = −Σ J e·e over pairs of unit vectors, so a positive J favours parallel spins. There are 4 couplings, out to 9.0 Å, which take in those of longer bonds. The fit misses the energies by 0.00 meV per spin, where those energies span 0.22 meV per spin. One of the orders lies 0.15 meV per spin below the calculated order.", "All of one atom's couplings add up to: Cr −0.12 meV.", "Cooled in UppASD, the model ends in a spiral with a period of about 12 Å, 0.15 meV per spin below this order. In that state the Cr–Cr pairs at 6.40 Å that are parallel in this order have a mean cosine of +0.02, and the Cr–Cr pairs at 9.05 Å that are parallel in this order have a mean cosine of −0.96.", "In a classical Monte Carlo (UppASD) the cooled state orders at 0.45 K, against 0.69 K in mean field. Since that state isn't the collinear order that was calculated, neither of its temperatures is given as a value. The order's stiffness depends on distant couplings, which stand in for all longer ones, so the Monte Carlo's figure is rough.", "The remaining notes are on the crystal's structure and ground state.", "The magnetic order is undecided, since the lowest states are too close to rank with confidence.", "The gap depends on the order: in r²SCAN+U and on the same k-points, another state, with opposed spins and no net moment, has a gap that is 0.17 eV wider.", "In our tests on oxides of tetravalent or pentavalent Cr, so narrow a gap in r²SCAN with a U was typically a quarter of HSE06's. So it may be several times too narrow, though the only one that we could set against measurement was too wide."]}, "run_times": {"this_property": ["r²SCAN+U single point, 10 runs (spin-polarised): from 8 s (16 atoms, 64 k-points) to 45 s (32 atoms, 36 k-points) on 16 vCPUs, summing to 3.2 min.", "r²SCAN+U single point, 4 runs (16 atoms, spin-polarised): from 11 s (64 k-points) to 19 s (72 k-points) on 4 vCPUs (AMD EPYC), summing to 59 s.", "UppASD, classical Heisenberg Monte Carlo temperature scan with the model's ground state (1 spin and 9 couplings per cell, supercells of some thousands of spins): 42 s on 16 vCPUs (AMD EPYC).", "Together these used 67 vCPU-minutes."]}}